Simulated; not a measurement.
{"material": "amorphous Si₁₅Ge₅Se₈₀", "nominal_atomic_percent": {"Ge": 5.0, "Se": 80.0, "Si": 15.0}, "how_its_cells_were_made": "A learned potential (a NEP) cooled 6 melts of about 100 atoms (starting temperature 1200 K) at 0.7 K/ps, under 0.3 GPa, and another, PET-MAD, annealed them. VASP, in r²SCAN+rVV10 without spin, then relaxed each glass's atoms and volume at 0 K. The melts were cooled under a load, which was chosen to bring six trial glasses near their measured densities. So fast a quench leaves more disorder than a real glass has, and the composition may really crystallise or unmix.", "cells": 6, "density": {"method": "The volume that VASP's r²SCAN+rVV10 gave after the learned potential's quench.", "known_error": "It was about 4% under the measured density in 32 chalcogenide glasses and films.", "g_per_cm3": 3.79}, "thermal_conductivity": {"method": "Calculated by the harmonic theory of Allen and Feldman, in r²SCAN+rVV10 without spin, by our plane-wave PAW DFT code. That relaxed each cell's atoms again at its volume, to 0.003 eV/Å, and found its force constants by perturbation theory, at 300 eV and Γ. They were interpolated to 4×4×4 wavevectors, with the long-ranged forces of the Born charges. A mode's diffusivity sums its couplings to the others by the heat flux, and we gave that sum's delta function a Gaussian's standard deviation of 0.41 meV, which is four spacings of the lower half of the modes. The modes have Bose–Einstein statistics, and the structure is frozen at every temperature. Anharmonicity, the long free paths of sound waves, any electrons' heat and a film's interfaces are left out.", "known_error": "It usually reads low, and it failed its check on changes. For about 35 chalcogenide glasses and films at room temperature, it gave a median of about 0.75 of the measured value, and 0.6 to 1.15 for eight in ten. Most bulk selenides read about 0.7, as did Ge₂Sb₂Te₅, the best-measured film, while one laboratory's films and two Te-rich glasses mostly read high. It followed the changes among bulk Ge–Ga–Se glasses, but among like tellurides it did worse than assuming none. Other temperatures are unchecked, and many such glasses soften or crystallise below 600 K.", "numerical_tests": "In tests on about ten chalcogenide cells, another k-point moved the value at 300 K by up to 4%, and the recommended 500 eV by about 1% at most. Leaving out the Born charges' forces lowered it by 2 to 6%. VASP's force constants, with our own sum, gave 7% more in one cell. Twice the atoms moved GeSe₂'s by −1 ± 3%.", "cautions": ["Some of these results are doubtful; see the notes after them."], "at_300_k_w_per_m_k": 0.124, "its_standard_error_over_the_cells": 0.003, "by_cell_at_300_k_w_per_m_k": {"1": 0.118, "2": 0.123, "3": 0.124, "4": 0.113, "5": 0.128, "6": 0.135}, "thermal_diffusivity_at_300_k_mm2_per_s": 0.101, "by_temperature_w_per_m_k": {"100 K": 0.111, "150 K": 0.117, "200 K": 0.121, "250 K": 0.122, "300 K": 0.124, "400 K": 0.125, "500 K": 0.125, "600 K": 0.126}, "notes_on_the_results": {"cautions": ["In cell 4, some interpolated modes away from Γ are imaginary, and are left out."]}}, "minimum_thermal_conductivity": {"method": "Cahill and Pohl's formula, for comparison, with the speeds of sound from Voigt's averages of VASP's r²SCAN+rVV10 elastic constants. For those a learned potential proposed how the ions follow a strain.", "known_error": "It reads high. For about 35 chalcogenides, the value at 300 K was a median 1.3 times the measured one, and 1.1 to 2.1 for eight in ten. Such cells' Young's moduli average about 14% under the measured ones, so the speeds are probably a little low.", "longitudinal_and_transverse_speeds_km_per_s": [2.04, 1.09], "at_300_k_w_per_m_k": 0.23, "at_high_temperature_w_per_m_k": 0.24}, "thermodynamics": {"method": "Our harmonic sums over the same r²SCAN+rVV10 modes of our DFT code, at constant volume.", "known_error": "They weren't checked against measurements. They leave out anharmonicity, expansion, the glass transition and the configurational entropy.", "heat_capacity_j_per_g_k": {"100 K": 0.224, "150 K": 0.27, "200 K": 0.297, "250 K": 0.313, "300 K": 0.323, "400 K": 0.335, "500 K": 0.34, "600 K": 0.344}, "vibrational_entropy_at_300_k_j_per_k_and_mole_of_atoms": 39.4, "zero_point_energy_mev_per_atom": 32.2}, "vibrations": {"method": "Our sums over the same harmonic r²SCAN+rVV10 modes and Allen–Feldman diffusivities of our DFT code, with the cells pooled. A participation ratio is 1 where all atoms share a mode's energy equally.", "known_error": "They weren't checked against measurements. In four cells of various glasses, VASP's wavenumbers agreed within about 5 cm⁻¹ (root mean square). So small a cell describes the lowest band poorly, and overstates a localised mode's participation ratio.", "columns": ["per cent of the modes", "their mean diffusivity in mm²/s", "per cent of the conductivity at 300 K", "their mean participation ratio at Γ", "per cent of the infrared intensity at Γ, by the Born charges of every cell"], "by_wavenumber_per_cm": {"0 to 50": [17.8, 0.265, 50.7, 0.43, 0.3], "50 to 100": [21.6, 0.132, 30.5, 0.39, 1.4], "100 to 150": [17.6, 0.067, 12.4, 0.31, 2.3], "150 to 200": [4.3, 0.012, 0.5, 0.1, 0.4], "200 to 250": [11.2, 0.012, 1.3, 0.09, 5.5], "250 to 300": [12.1, 0.01, 1.1, 0.07, 13.8], "300 to 350": [1.4, 0.002, 0.0, 0.03, 1.5], "350 to 400": [3.4, 0.03, 0.8, 0.05, 32.4], "400 to 450": [5.9, 0.047, 2.1, 0.06, 32.9], "450 to 500": [4.3, 0.018, 0.5, 0.07, 9.4], "500 to 550": [0.3, 0.0, 0.0, 0.03, 0.1]}}, "dielectric_response": {"method": "Perturbation theory in r²SCAN+rVV10 by our DFT code, on one shifted k-point, with the ions' part from the harmonic modes at Γ. One soft mode can dominate that part in a cell, so these are medians over every cell.", "known_error": "These weren't checked against measurements, and defect levels in a quenched cell's gap can inflate them. In 99 chalcogenide cells the electronic constant was a median 6% above that of a method in VASP, and the static one 9%.", "electronic_dielectric_constant": 5.62, "static_dielectric_constant": 6.99, "mean_born_charges_e": {"Ge": 2.22, "Se": -0.56, "Si": 2.22}}, "run_times": ["r²SCAN+rVV10 relaxation, perturbation theory with a field and Allen–Feldman sums in our DFT code, 6 runs (100 atoms): 840 to 1,178 s each on 16 vCPUs (AMD EPYC)."]}